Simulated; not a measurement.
{"material": "amorphous B₅₃Mg₄₇ oxynitride with 32% N", "nominal_atomic_percent": {"B": 25.35, "Mg": 22.48, "N": 16.69, "O": 35.47}, "how_its_cells_were_made": "The learned potential PET-MAD-S 1.6 cooled 6 melts of about 101 atoms (starting temperature 2600 to 3200 K) at 71 to 89 K/ps, with its pressure corrected to DFT's, to 45% of their starting temperature, and then to 300 K in a few ps. VASP, in r²SCAN+rVV10 without spin, then relaxed each glass's atoms and volume at 0 K. Springs kept the hot anions from pairing. So fast a quench leaves more disorder than a real glass has, and the composition may really crystallise or unmix.", "caution": "Some of these results are doubtful; see the notes after them.", "cell": "Number 6 of 6. One cell's values scatter about the glass's.", "atoms_in_the_cell": {"B": 25, "Mg": 23, "N": 17, "O": 35}, "structure": {"method": "A learned potential's quench, last relaxed in r²SCAN+rVV10 by our DFT code.", "cubic_cell_side_angstrom": 10.113, "positions_angstrom": {"B": [[4.93, 8.35, 2.28], [0.22, 1.96, 2.97], [2.33, 4.54, 3.24], [6.97, 9.36, 3.28], [4.44, 0.36, 0.65], [5.72, 7.34, 4.51], [6.64, 1.29, 6.69], [0.8, 7.39, 1.41], [8.72, 6.22, 0.19], [9.6, 8.67, 0.57], [6.89, 3.77, 6.4], [3.62, 6.63, 5.77], [5.39, 5.05, 9.95], [2.83, 1.43, 6.14], [0.39, 6.07, 3.81], [3.78, 2.85, 4.3], [7.34, 5.02, 8.53], [0.35, 3.84, 1.7], [1.96, 8.49, 5.07], [9.88, 8.64, 6.46], [3.23, 2.4, 9.71], [2.56, 5.78, 7.78], [0.45, 2.13, 6.73], [1.3, 0.0, 7.66], [5.86, 9.83, 8.74]], "Mg": [[7.34, 0.59, 0.91], [7.88, 3.67, 1.04], [4.24, 10.03, 4.15], [2.22, 0.06, 1.68], [8.21, 6.78, 2.93], [8.77, 0.68, 8.67], [0.44, 3.68, 8.85], [7.84, 6.3, 5.7], [6.18, 2.23, 9.02], [9.13, 3.78, 4.57], [2.98, 7.01, 3.06], [5.47, 5.17, 2.83], [0.02, 9.11, 3.4], [4.39, 3.52, 7.07], [5.57, 6.73, 7.54], [1.02, 7.94, 8.87], [6.57, 2.14, 3.9], [7.29, 9.17, 6.18], [2.52, 5.06, 0.38], [3.7, 9.14, 7.29], [4.08, 7.64, 0.03], [1.84, 4.31, 5.79], [4.52, 2.82, 1.9]], "N": [[0.63, 8.68, 5.3], [9.66, 3.07, 2.69], [6.79, 0.25, 7.75], [1.68, 5.5, 4.08], [0.03, 9.42, 7.66], [6.27, 2.64, 7.02], [3.43, 1.44, 0.71], [4.19, 9.31, 1.5], [3.68, 5.65, 6.81], [1.58, 1.21, 6.85], [9.81, 7.2, 0.27], [3.63, 4.0, 3.41], [5.6, 0.43, 9.94], [5.68, 8.62, 3.55], [7.03, 5.06, 7.14], [3.16, 2.75, 5.6], [0.67, 8.93, 1.36]], "O": [[6.4, 3.43, 2.35], [6.99, 0.86, 5.42], [9.93, 4.2, 0.54], [6.53, 4.29, 9.5], [2.13, 3.24, 9.69], [6.64, 6.33, 4.01], [2.26, 9.52, 8.46], [2.1, 6.81, 1.3], [0.34, 3.01, 5.68], [7.32, 3.7, 5.09], [6.93, 0.5, 2.76], [8.71, 7.9, 6.39], [7.95, 2.07, 10.0], [9.34, 5.71, 4.44], [1.65, 4.17, 2.03], [4.49, 4.56, 0.73], [4.54, 1.81, 3.74], [8.16, 8.71, 3.46], [4.72, 7.01, 1.98], [1.44, 5.0, 7.59], [0.88, 0.91, 3.16], [9.71, 2.25, 7.8], [5.12, 8.62, 8.47], [5.3, 6.26, 9.4], [4.32, 6.67, 4.57], [3.71, 0.38, 5.97], [6.03, 7.71, 5.88], [7.95, 5.84, 1.26], [2.81, 7.78, 6.05], [2.6, 6.6, 8.89], [8.41, 5.73, 9.01], [2.59, 8.8, 3.85], [0.15, 6.98, 2.78], [8.59, 9.45, 0.17], [4.19, 2.62, 8.76]]}}, "density": {"method": "The volume that VASP's r²SCAN+rVV10 gave after the learned potential's quench.", "known_error": "It was 4% from the measured density (root mean square) in 45 oxide glasses and dense films.", "g_per_cm3": 2.61}, "thermal_conductivity": {"method": "Calculated by the harmonic theory of Allen and Feldman, in r²SCAN+rVV10 without spin, by our plane-wave PAW DFT code. That relaxed the cell's atoms again at its volume, to 0.003 eV/Å, and found its force constants by perturbation theory, at 500 eV and Γ. They were interpolated to 4×4×4 wavevectors, with the long-ranged forces of the Born charges. A mode's diffusivity sums its couplings to the others by the heat flux, and we gave that sum's delta function a Gaussian's standard deviation of 1.6 meV, which is four spacings of the lower half of the modes. The modes have Bose–Einstein statistics, and the structure is frozen at every temperature. Anharmonicity, the long free paths of sound waves, any electrons' heat and a film's interfaces are left out.", "known_error": "It usually reads low, and it failed its check on films. For about 55 bulk oxide glasses at room temperature, it gave a median 0.8 of the measured value, and 0.65 to 1.1 for eight in ten. About a quarter of those were measured as diffusivities, which we multiplied by our own heat capacities. For 19 oxide and nitride films the median was 0.8 too, but that range was 0.5 to 1.6, and it predicted the changes between one laboratory's films no better than assuming none. In–Zn and In–Ga–Zn oxides read 0.45 to 0.75, and no oxide of Hf or Zr could be checked. Other temperatures are nearly unchecked, and the cold values can be much lower still, as Si₃N₄'s was at 100 K.", "at_300_k_w_per_m_k": 1.01, "along_x_y_and_z_at_300_k_w_per_m_k": [0.947, 1.07, 1.0], "by_temperature_w_per_m_k": {"100 K": 0.471, "150 K": 0.689, "200 K": 0.835, "250 K": 0.936, "300 K": 1.01, "400 K": 1.11, "500 K": 1.17, "600 K": 1.21}}, "dielectric_response": {"method": "Perturbation theory in r²SCAN+rVV10 by our DFT code, on a shifted 2×2×2 mesh, with the ions' part from the harmonic modes at Γ. One soft mode can dominate that part in a cell.", "known_error": "These weren't themselves checked against measurements. In 356 oxide cells both constants were a median 2% above those of a method in VASP, whose static constant erred by about 25% against measured oxides. That one was 1.6 to 1.8 times too high for five of nine films with much La or Zr, and only 0.4 to 0.6 of the four highest measured constants, those of Nb₂O₅, SrTa₂O₆, LaLuO₃ and a bismuth borate.", "electronic_dielectric_constant": 3.0, "static_dielectric_constant": 7.84, "mean_born_charges_e": {"B": 2.02, "Mg": 2.03, "N": -2.04, "O": -1.78}}, "notes_on_the_results": {"caution": ["In this cell, as last relaxed in r²SCAN+rVV10 by our DFT code, boron has only two neighbours within 2 Å at 1 of 25 sites. The learned potential's fast quench often leaves such atoms, which a real glass needn't have. In r²SCAN+rVV10, cells with them typically have a harmonic mode at 1,800 to 2,100 cm⁻¹, which cells without them lack."]}, "run_times": ["r²SCAN+rVV10 relaxation, perturbation theory with a field and Allen–Feldman sums in our DFT code (100 atoms): 436 s on 16 vCPUs (AMD EPYC)."]}